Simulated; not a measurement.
{"formula": "SrCd2Br6", "space_group": "C2/m", "property": "relaxed structure and formation energy", "method": {"name": "r²SCAN+rVV10", "program": "dft", "known_error": "On layered crystals in our tests, it missed measured formation enthalpies by 0.08 eV per atom and volumes by 1.9% on average. Its competing phases and elements may have used any of our builds. Put on one zero, their energies agreed within 0.13 meV per atom in nine of ten, but about one magnetic run in fifty ended in another state."}, "notes": ["The hull is built from a list of measured and predicted phases of these elements, in the same method. Most of those were relaxed by a learned potential and then loosely by DFT, which in a few left the potential's cell as it was.", "A label such as Br1 counts that element's sites, in the structure's order.", "The formation energy is relative to fcc Sr (ferromagnetic in r²SCAN+rVV10, unlike the real metal; the moments lower that metal by about 8 meV per Sr atom), hcp Cd and solid Br₂.", "Our list of phases has no other structure of this formula, so none was compared.", "The gap of a halide in r²SCAN+rVV10 is typically 25 to 35% too narrow, by our tests."], "caution": "Some of these results are doubtful; see the notes after them.", "structure": {"cell": {"a": 14.422, "b": 4.467, "c": 9.592, "beta": 84.8}, "sites": [["Sr", "2a", 0, 0, 0], ["Cd", "4i", 0.2408, 0, 0.2778], ["Br", "4i", 0.0641, 0, 0.2918], ["Br", "4i", 0.1845, 0, 0.6329], ["Br", "4i", 0.3531, 0, 0.0337]], "relaxed_in": "r²SCAN+rVV10", "before_relaxation": {"source": "a calculated one from the Alexandria database", "space_group": "C2/m", "cell": {"a": 14.252, "b": 4.41, "c": 11.298, "beta": 92.16}, "sites": [["Sr", "2a", 0, 0, 0], ["Cd", "4i", 0.273, 0, 0.2783], ["Br", "4i", 0.092, 0, 0.2477], ["Br", "4i", 0.1618, 0, 0.6149], ["Br", "4i", 0.3609, 0, 0.0668]]}}, "values": {"formation_energy_eV_per_atom": -1.401, "energy_above_hull_meV_per_atom": 106, "cohesive_energy_eV_per_atom": 2.9, "band_gap_eV": 3.23, "gap_is_direct": true, "least_direct_gap_eV": 3.23, "density_g_per_cm3": 4.27, "volume_Å3_per_atom": 34.19, "magnetic_order": "none", "dimensions_of_bonding": 2, "is_polar": false, "nearest_neighbours_Å": {"Cd–Br": 2.54, "Sr–Br": 3.03}, "neighbours": {"Sr": "6 Br (2 at 3.03 and 4 at 3.08 Å) [SrBr₆ octahedron, angles 80 to 100°]", "Cd": "5 Br (4 at 2.54 to 2.72 and 1 at 3.43 Å) [2 more Br at 4.06 Å]", "Br1": "1 Cd at 2.54 Å and 1 Sr at 3.03 Å", "Br2": "3 Cd (2 at 2.66 and 1 at 3.43 Å, the nearest two 115° apart)", "Br3": "1 Cd at 2.72 Å and 2 Sr at 3.08 Å"}, "lowest_mixture_of_other_formulas": [{"formula": "CdBr2", "space_group": "P6_3mc", "share_of_atoms": 0.667, "formation_energy_eV_per_atom": -1.048, "structure_is_from": "the Materials Project"}, {"formula": "SrBr2", "space_group": "P4/n", "share_of_atoms": 0.333, "formation_energy_eV_per_atom": -2.424, "structure_is_from": "the Materials Project"}], "energy_above_that_mixture_meV_per_atom": 106}, "notes_on_the_results": {"notes": ["DFT reaches this structure both by itself and after a learned potential has taken the relaxation's first steps. No distortion of lower symmetry was looked for, except any that an order of spins or orbitals brings, so the crystal may be unstable against one.", "The crystal's relaxation moved far from the starting structure.", "Through its 6 Br, Sr shares edges with 2 Sr, and corners with 6 Cd. Through its 5 Br, Cd shares edges with 2 Cd, and corners with 3 Sr and 2 Cd (Cd–Br–Cd 115°).", "The strongest bonds, judged by their lengths, form layers, and the shortest contact between those is Cd–Br at 3.43 Å.", "No moments survive from a start with parallel spins.", "The band gap is direct, at Γ."]}, "run_times": {"relaxation_and_ground_state": ["The learned potential PET-MAD, first guess at the structure, which DFT may not use (9 atoms): 14 s on 4 vCPUs (AMD EPYC).", "r²SCAN+rVV10 single point, 2 runs (9 atoms, spin-polarised): 23 s (36 k-points) and 27 s (24 k-points) on 4 vCPUs (Intel Xeon).", "r²SCAN+rVV10 relaxation, 2 runs (9 atoms): 12 s (120 k-points, 2 steps) and 17 s (36 k-points, 10 steps) on 16 vCPUs (Intel Xeon).", "r²SCAN+rVV10 relaxation, 3 runs (9 atoms): from 22 s (30 k-points, 2 steps) to 36 s (24 k-points, 6 steps) on 4 vCPUs (Intel Xeon), summing to 92 s.", "r²SCAN+rVV10 single point with band energies (9 atoms, 30 k-points, bands at 85 k-points): 11 s on 16 vCPUs (Intel Xeon).", "r²SCAN+rVV10 single point with band energies (9 atoms, 30 k-points, bands at 5 k-points): 13 s on 4 vCPUs (Intel Xeon).", "Together these used 22 vCPU-minutes."]}}